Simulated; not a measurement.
{"guest": "Sb", "face": "δ-Ni₂Si(100)", "about": "Sb in place of Ni, from the face inwards. That bears on whether it gathers at the face of a growing film of Ni2Si, or is buried in it. The face was cut from the crystal with a = 5.02, b = 3.71, c = 7.04 Å, with Ni outermost.", "method": "Plane-wave PAW DFT in VASP 6.6.1, with its usual datasets at 450 eV. rev-vdW-DF2 made the structures, from the proposals of the learned potential PET-MAD. RPBE, BEEF-vdW and r²SCAN+rVV10 are single points on those, with all lengths scaled to each one's own lattice. The face is an ideal one, in a small cell with no other defect, and energies are electronic unless they say otherwise. The slab is Ni40Si20, 11.9 Å thick with its lowest 24 atoms held, in a cell of 0.52 nm² by 25.6 Å. Its k-mesh is 3×3 for structures and 4×5 shifted for energies, which are extrapolated from a Gaussian smearing of 0.2 eV, and have a dipole correction. The slab's runs have no spin, and each state was tested for a magnet from one start in rev-vdW-DF2. As the clean slab relaxed, an atom moved by 0.44 Å from the ideal cut. Against rev-vdW-DF2's, lengths are +1.2% in RPBE, +0.7% in BEEF-vdW, -0.9% in r²SCAN+rVV10. The guest is counted from SbH3 less 3/2 H2, in the gas, and the atom that it replaces from ferromagnetic solid Ni, which needn't be in equilibrium with this compound.", "search": "One Ni atom was replaced in each of 4 of its planes, which belong to 2 unlike sublattices. Energies are compared within each. At each site, PET-MAD relaxed 32 starts up to 1.5 Å off the site, and DFT the lowest one or two that stayed within 2.4 Å of it and left the other atoms on theirs. Any structure in which whole planes of the film had slid was set aside, even if lower, since these values are for the unfaulted film. The guest may be lower between the atoms, on top of the face, or where a neighbour has filled the site, none of which is sought here, and nor is any barrier.", "known_errors": ["Our check against measurements, mostly quoted ones, had only lone atoms in pure metals, with no halogen and only two on a lattice site. It added the interstitials' zero-point energies. For the deepest H's energy against the enthalpy of solution in the bulk, in 14 cases (H), rev-vdW-DF2 was off by a mean 0.11 eV (24% of their mean size), and by 21% in the changes between them, which met our mark. The first figure is 42% in RPBE, 52% in BEEF-vdW and 23% in r²SCAN+rVV10. For the face's state against the deepest, beside the enthalpy of segregation, in 15 cases (C, S, Si and H), rev-vdW-DF2 was off by a mean 0.29 eV (23% of their mean size), and by 56% in the changes between them, which missed our mark. The first figure is 25% in RPBE, 25% in BEEF-vdW and 30% in r²SCAN+rVV10. Those on a lattice site were off by 0.70 eV (50%) and 0.75 eV (79%), against measurements that we had marked beforehand as weak.", "In random samples, the differences between a case's states and tops moved by a mean 0.01 eV (1% of their mean size) and at most 0.10 eV, in 174 cases, with two more k-points each way in rev-vdW-DF2. Lone atoms' formation energies then moved by a mean 0.01 eV (1% of their mean size) and at most 0.14 eV, in 171 cases. The Bader charges' grid wasn't tested.", "Our DFT code, a second code with its own datasets, differed on the energies between states and tops by a mean 0.02 eV (1% of their mean size) and at most 0.14 eV, in 122 cases, and in r²SCAN+rVV10 by a mean 0.02 eV (1% of their mean size) and at most 0.15 eV, in 122 cases. It didn't repeat the formation energies.", "On lattice sites, a larger slab moved those differences in rev-vdW-DF2 by a mean 0.11 eV (13% of their mean size) and at most 0.53 eV, in 18 cases, and the formation energies by a mean 0.09 eV (5% of their mean size) and at most 0.59 eV, in 20 cases.", "Between the atoms, a larger slab moved those differences in rev-vdW-DF2 by a mean 0.08 eV (4% of their mean size) and at most 0.37 eV, in 9 cases, and the formation energies by a mean 0.05 eV (4% of their mean size) and at most 0.20 eV, in 9 cases.", "With three times the starts, on the same potential, 1 of 119 states and 1 of 15 tops were new or over 0.05 eV lower."], "sites": [{"site_under_the_outermost_atoms_Å": 0.0, "sublattice": "A", "the_guest_lies": "in the site", "formation_energy_eV": {"rev-vdW-DF2": -1.88, "RPBE": -1.36, "BEEF-vdW": -1.76, "r²SCAN+rVV10": -1.93, "range": "0.57 eV, 33% of their mean size", "signs": "agree"}, "energy_over_that_at_4.4_Å_eV": {"rev-vdW-DF2": -4.13, "RPBE": -3.96, "BEEF-vdW": -4.1, "r²SCAN+rVV10": -4.63, "range": "0.67 eV, 16% of their mean size", "signs": "agree"}, "in_rev-vdW-DF2": {"move_off_the_site_Å": 0.64, "height_over_the_clean_face's_outermost_atoms_Å": 0.63, "nearest_neighbours_Å": {"Ni": [2.74, 2.76, 2.76, 3.0], "Si": [2.75, 2.8, 2.81]}, "bader_charge_e": 0.25, "largest_move_of_a_film_atom_Å": 0.41, "it_and_its_neighbours_Å": "Sb 0.00 0.00 0.63; Ni 2.16 1.14 -0.63; Si -2.10 -1.11 -0.76; Ni -0.07 -2.04 -1.22; Ni -1.73 1.09 -1.23; Si 2.01 -1.10 -0.98; Si 0.23 2.28 -0.99; Ni 0.52 0.27 -2.32"}}, {"site_under_the_outermost_atoms_Å": 0.7, "sublattice": "B", "the_guest_lies": "beside or over the vacancy, rather than in it", "formation_energy_eV": {"rev-vdW-DF2": -1.52, "RPBE": -0.94, "BEEF-vdW": -1.34, "r²SCAN+rVV10": -1.54, "range": "0.60 eV, 45% of their mean size", "signs": "agree"}, "energy_over_that_at_3.8_Å_eV": {"rev-vdW-DF2": -3.17, "RPBE": -2.94, "BEEF-vdW": -3.13, "r²SCAN+rVV10": -3.52, "range": "0.58 eV, 18% of their mean size", "signs": "agree"}, "in_rev-vdW-DF2": {"move_off_the_site_Å": 1.94, "height_over_the_clean_face's_outermost_atoms_Å": 0.78, "nearest_neighbours_Å": {"Si": [2.62, 2.79], "Ni": [2.71, 2.77, 2.83]}, "bader_charge_e": 0.13, "largest_move_of_a_film_atom_Å": 0.62, "it_and_its_neighbours_Å": "Sb 0.00 0.00 0.78; Si -1.07 -1.30 -1.22; Ni 1.01 -2.14 -0.55; Ni -2.64 -0.11 -0.03; Si 1.38 2.03 -0.54; Ni 1.04 -0.03 -1.85"}}, {"site_under_the_outermost_atoms_Å": 3.8, "sublattice": "B", "the_guest_lies": "in the site", "formation_energy_eV": {"rev-vdW-DF2": 1.66, "RPBE": 1.99, "BEEF-vdW": 1.79, "r²SCAN+rVV10": 1.98, "range": "0.33 eV, 18% of their mean size", "signs": "agree"}, "in_rev-vdW-DF2": {"move_off_the_site_Å": 0.36, "height_over_the_clean_face's_outermost_atoms_Å": -3.58, "nearest_neighbours_Å": {"Ni": [2.5, 2.52, 2.56, 2.56, 2.66, 2.67, 2.95, 2.96], "Si": [2.75, 2.75, 2.9, 2.9]}, "bader_charge_e": 0.32, "largest_move_of_a_film_atom_Å": 1.41, "it_and_its_neighbours_Å": "Sb 0.00 0.00 -3.58; Ni 1.57 0.83 -1.82; Ni 2.09 1.11 -4.45; Ni -0.32 -2.21 -2.32; Ni -2.00 0.99 -2.32; Ni 1.35 -1.35 -5.44; Ni -0.36 1.89 -5.43; Si -2.43 -1.28 -3.58; Si -0.57 -0.30 -6.25; Si 2.06 -1.65 -2.40; Si -0.21 2.64 -2.41; Ni -0.86 -2.55 -4.80; Ni -2.60 0.74 -4.80"}}, {"site_under_the_outermost_atoms_Å": 4.4, "sublattice": "A", "the_guest_lies": "in the site", "formation_energy_eV": {"rev-vdW-DF2": 2.25, "RPBE": 2.59, "BEEF-vdW": 2.34, "r²SCAN+rVV10": 2.7, "range": "0.45 eV, 18% of their mean size", "signs": "agree"}, "in_rev-vdW-DF2": {"move_off_the_site_Å": 0.23, "height_over_the_clean_face's_outermost_atoms_Å": -4.19, "nearest_neighbours_Å": {"Ni": [2.53, 2.57, 2.57, 2.68, 2.68, 2.71, 2.75, 2.84], "Si": [2.65, 2.65, 2.78, 2.78, 2.81]}, "bader_charge_e": 0.33, "largest_move_of_a_film_atom_Å": 0.6, "it_and_its_neighbours_Å": "Sb 0.00 0.00 -4.19; Ni -2.18 -1.15 -3.63; Ni 0.05 2.09 -2.71; Ni 1.76 -1.14 -2.71; Si 1.58 -1.42 -5.77; Si -0.29 2.11 -5.77; Ni -0.51 -2.39 -5.29; Ni -2.26 0.94 -5.29; Ni -0.56 -0.30 -1.55; Ni -0.54 -0.28 -6.88; Si -0.30 -2.36 -2.76; Si -2.12 1.09 -2.76; Si 2.26 1.19 -3.04; Ni 1.68 0.89 -6.30"}}], "doubts": ["Some of these results are doubtful; see the notes after them."], "notes_on_the_results": {"doubts": ["The clean slab may be a magnet, as its test with spin gave no usable energy.", "The state at 3.8 Å has one of the film's atoms 1.4 Å off its site, so its energy includes that rearrangement.", "The state at 3.8 Å isn't the lowest that was found. A structure with one of the film's atoms moved by over 1.5 Å lies 0.44 eV lower, in rev-vdW-DF2 on the structures' mesh, and such structures weren't sought for themselves.", "The state at 4.4 Å may be a magnet, as its test with spin gave no usable energy."]}, "run_times": ["rev-vdW-DF2 single points on a crystal at several volumes in VASP, 2 runs (1 to 12 atoms): 356 to 1,033 s each on 16 vCPUs (AMD EPYC).", "RPBE single points on a crystal at several volumes in VASP, 2 runs (1 to 12 atoms): 41 to 621 s each on 16 vCPUs (AMD EPYC).", "BEEF-vdW single points on a crystal at several volumes in VASP, 2 runs (1 to 12 atoms): 380 to 1,097 s each on 16 vCPUs (AMD EPYC).", "r²SCAN+rVV10 single points on a crystal at several volumes in VASP, 2 runs (1 to 12 atoms): 106 to 1,146 s each on 16 vCPUs (AMD EPYC).", "a search with the learned potential PET-MAD, 5 runs (60 atoms): 59 to 130 s each on 16 vCPUs (AMD EPYC, Intel Xeon).", "rev-vdW-DF2 relaxation of a slab in VASP, with the learned potential PET-MAD choosing the steps, 11 runs (60 atoms): 646 to 2,685 s each on 16 vCPUs (AMD EPYC, Intel Xeon).", "rev-vdW-DF2 single point on a slab in VASP, with Bader's charges by critic2, 5 runs (60 atoms): 460 to 959 s each on 16 vCPUs (AMD EPYC, Intel Xeon).", "RPBE, BEEF-vdW and r²SCAN+rVV10 single points on a slab in VASP, 5 runs (60 atoms): 3,356 to 3,997 s each on 16 vCPUs (AMD EPYC).", "rev-vdW-DF2 test for spin in VASP, 5 runs (60 atoms): 4,219 to 7,485 s each on 16 vCPUs (AMD EPYC, Intel Xeon).", "rev-vdW-DF2 relaxation of a molecule, and its single points in four functionals, in VASP, 2 runs (2 to 4 atoms): 132 to 213 s each on 16 vCPUs (AMD EPYC)."]}